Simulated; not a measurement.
{"formula": "Pd6Bi", "space_group": "R-3m", "property": "electric field gradients and quadrupole couplings", "method": {"name": "r²SCAN", "program": "our DFT code", "known_error": "In our tests on 74 crystals, 83 quadrupole couplings of various elements lay typically 10% from the measured ones, and within 25% four times in five, though small ones can be far off."}, "notes": ["The gradients are for atoms at rest. Vzz is the tensor's principal value of largest size. A coupling is the size of eQVzz/h, for the isotope's tabulated quadrupole moment Q (Stone, IAEA, INDC(NDS)-0833, 2021, and for Bi arXiv:2503.19488). A site's number counts its element's sites in the structure's order. The gradients are calculated with harder PAW data than usual, which can change the gradients at elements other than Bi by about a tenth.", "Spin–orbit coupling is left out, which can move the gradients at and beside Bi. In our tests it moved some heavy elements' by next to nothing, and Bi's in Bi₂Se₃ by over half."], "caution": "Some of these results are doubtful; see the notes after them.", "structure": {"cell": {"a": 4.513, "c": 19.33}, "sites": [["Pd", "6c", 0, 0, 0.1424], ["Pd", "6c", 0, 0, 0.2854], ["Pd", "6c", 0, 0, 0.4325], ["Bi", "3a", 0, 0, 0]], "relaxed_in": "r²SCAN", "starting_structure": "a calculated one from the Alexandria database"}, "values": {"sites": {"Pd1": {"Vzz_1e21_V_per_m2": 2.21, "asymmetry": 0.0, "isotope": "105Pd", "quadrupole_coupling_size_MHz": 35.3, "highest_NQR_line_MHz": 10.6}, "Pd2": {"Vzz_1e21_V_per_m2": -3.26, "asymmetry": 0.0, "isotope": "105Pd", "quadrupole_coupling_size_MHz": 52.0, "highest_NQR_line_MHz": 15.6}, "Pd3": {"Vzz_1e21_V_per_m2": 2.92, "asymmetry": 0.0, "isotope": "105Pd", "quadrupole_coupling_size_MHz": 46.6, "highest_NQR_line_MHz": 14.0}, "Bi": {"Vzz_1e21_V_per_m2": 4.31, "asymmetry": 0.0, "Vzz_axis": "along c (towards a neighbouring Pd)", "isotope": "209Bi", "quadrupole_coupling_size_MHz": 44.0, "highest_NQR_line_MHz": 7.33}}}, "ground_state": {"method": "r²SCAN", "program": "our DFT code", "energy_above_hull_meV_per_atom": 41, "magnetic_order": "none"}, "notes_on_the_results": {"notes": ["By Löwdin's projections, Bi's p orbital along the axis of Vzz holds 0.99 electrons, and the two across it 1.04 each on average. These counts move charge from anions to cations, so they compare only between sites with like neighbours, and to about 0.03 electron. In our tests an imbalance of under 0.2 electron followed the gradient poorly.", "The gradient at Pd1, Pd2 and Pd3 is what is left of large parts that cancel. In our repeats of gradients over 0.3 × 10²¹ V/m² that passed our other checks, our DFT code's and VASP's sizes differed by over a quarter at 3 of 36 sites of Pd and 12 of 55 of Pt.", "At Pd1, Pd2 and Pd3, a coarser mesh of k-points may change the gradient by up to a quarter, or by 0.04 × 10²¹ V/m² where it is small."]}, "run_times": {"this_property": ["Our DFT code, r²SCAN single point with electric field gradients (7 atoms, 4,000 k-points, 800 eV cutoff): 33 s on 16 vCPUs (AMD EPYC).", "Our DFT code, r²SCAN single point with electric field gradients (7 atoms, 1,568 k-points, 800 eV cutoff): 37 s on 4 vCPUs (AMD EPYC).", "Our DFT code, r²SCAN single point (7 atoms, 864 k-points): 15 s on 4 vCPUs (AMD EPYC).", "Together these used 12 vCPU-minutes."]}}